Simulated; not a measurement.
{"material": "amorphous SiO₂/largely crystalline HfO₂ with an oxide layer of 75% P and 25% Ga", "family": "dipole layers between amorphous silica and largely crystalline hafnia", "design": {"dopant": "P", "codopant": "Ga", "share": 25}, "added_cations_1e14_per_cm2": {"Ga": 1.81, "P": 5.44}, "method": "Learned potentials made this structure. NEP89 quenched the two films, and PET-MAD relaxed them, and then, with every mass set to 25 u, melted the middle of the stack at 5000 K, held it at 3200 K for 4.5 ps, cooled it to 1400 K in 9 ps and then to 100 K, and relaxed it. r²SCAN at 500 eV (PAW, Γ point, dipole correction) then relaxed it for up to 12 steps, towards 0.12 eV/Å. Atoms tagged 0 stayed where the potentials put them, and those tagged 2 moved as one body. The undoped stacks' and crystalline oxides' values were calculated beforehand in the DFT code, with the same PAW files. A threshold shift is the vacuum step of a blank, which is the same stack with a layer of HfO₂, less this stack's. In trials with P alone, no chain of bonds joined the silica to the hafnia in 3 of 16 cells. The shift of such a cell is that of two separate faces with the oxide between them, and not of a bonded gate stack.", "check_against_measurements": "This method missed its check: for six elements, differences between mean shifts were 0.32 V off, where 0.25 was allowed and predicting no change gives 0.44. That supports a large change's direction, and not its size. The other quantities are unchecked. No measured shift was compared for Ga. No measured shift was compared for P.", "limits": "There is no silicon channel, gate metal or fixed charge, and the layer was put at the interface by hand. The potentials have no explicit long-range electrostatics. PET-MAD's energies favour large dipoles more than r²SCAN's do, so it probably exaggerates differences between layers. The slab's free faces can set its gap. The melt's height is fixed by an assumed volume for each oxide, which the added thickness mostly repeats.", "note": "This is one small glass. Its step scatters from glass to glass by 0.6 to 1.2 V, depending on the layer, so only the mean of many is a prediction. A state's shares are as the DFT code divides it among the atoms, and another division would give other shares.", "zero_of_the_shifts": "The blank only adds HfO₂ to HfO₂, which should shift nothing, yet its vacuum step lies 0.26 ± 0.05 V from that of the stack with no layer, for an unknown cause. So the zero of these shifts is unsure by about that much, and those from the blank were mostly more negative than the measured ones.", "threshold_shift_of_all_cells_V": {"mean": -0.287, "standard_error": 0.1, "cells": 124, "mean_from_the_stack_with_no_layer": -0.021}, "r2SCAN": {"vacuum_step_hafnia_less_silica_eV": -1.322, "slab_gap_eV": 3.969, "highest_filled_state_shares": {"O": 0.94, "Si": 0.0, "Hf": 0.05, "P": 0.0, "Ga": 0.0}, "lowest_empty_state_shares": {"O": 0.4, "Si": 0.0, "Hf": 0.57, "P": 0.0, "Ga": 0.02}, "threshold_shift_V": 0.306, "largest_force_left_eV_per_angstrom": 0.105, "dopants": {"Ga": {"effective_coordination_number": 3.84, "oxygen_bond_angstrom": 1.819, "share_of_its_oxygens_on_Si": 0.5, "share_of_its_oxygens_on_Hf": 0.12}, "P": {"effective_coordination_number": 3.91, "oxygen_bond_angstrom": 1.539, "share_of_its_oxygens_on_Si": 0.05, "share_of_its_oxygens_on_Hf": 0.73}}, "Si_O_Si_bridges": 46, "oxygens_on_one_Si": 4, "O_O_bonds": 0}, "structure_from_the_learned_potentials": {"cell_angstrom": [10.5, 10.5, 30.0], "elements": "O Si O O O Si Si Si Si O O Si O O O O Si O O O O O O Si O Si O O O O O Si O O O O Si O O Si O O Si O Si Si O O O Si Si Si Si O Si Si O Si O O O Si Si O O O O O O O O O O Hf O O O Hf Hf Hf O O O Hf O O O O Hf Hf Hf Hf O Hf Hf O O O O O Hf Hf O O O Hf Hf Hf O O O O O O O Hf O O O O O O O Hf O O Hf Hf Hf O O Hf O O O O Hf O O O O O O Hf P P O O O P O O O O O O O P O O Ga O Ga P P O O O O O", "tags": "10011101111111000001100011010111011110101011100001010001110100000111000122221112212121111111212211222121222122221112111221121212211122112211221211111111111111111111111111", "positions_angstrom": [[4.65, 9.378, 11.984], [4.524, 10.298, 5.869], [1.972, 4.996, 6.415], [3.25, 10.355, 9.966], [4.427, 5.551, 10.977], [4.951, 2.13, 11.535], [3.104, 3.962, 6.986], [9.696, 7.017, 13.797], [5.876, 9.796, 10.984], [0.846, 8.342, 10.393], [8.449, 6.729, 12.73], [0.697, 8.85, 11.924], [3.676, 1.313, 12.178], [7.525, 2.922, 10.235], [4.598, 0.019, 7.507], [3.506, 0.895, 5.206], [0.924, 6.164, 6.88], [7.426, 4.479, 6.262], [9.435, 8.549, 8.579], [10.007, 5.606, 14.493], [7.356, 9.49, 11.552], [1.912, 10.171, 6.811], [0.801, 6.593, 8.45], [9.848, 1.529, 6.214], [0.444, 7.616, 12.926], [8.516, 5.795, 11.446], [3.828, 8.836, 5.645], [8.463, 1.448, 12.141], [4.62, 3.964, 6.318], [2.157, 4.25, 10.888], [4.439, 3.042, 10.302], [10.378, 7.479, 9.432], [3.237, 8.404, 8.164], [6.167, 2.856, 12.424], [5.483, 6.156, 13.578], [0.994, 3.584, 13.218], [3.342, 10.313, 11.616], [7.57, 10.186, 7.462], [8.69, 4.184, 12.172], [2.565, 8.672, 6.689], [9.915, 9.825, 12.028], [9.697, 3.078, 6.62], [7.682, 2.813, 11.828], [2.67, 5.923, 12.908], [4.247, 5.504, 12.631], [2.15, 1.126, 6.089], [9.974, 0.565, 7.527], [9.91, 5.659, 6.496], [6.497, 2.114, 6.85], [3.58, 4.397, 10.07], [7.138, 0.727, 6.279], [8.628, 0.014, 11.388], [8.919, 4.444, 6.968], [8.658, 4.427, 8.587], [4.135, 9.626, 8.792], [7.326, 4.301, 9.456], [5.511, 9.127, 9.542], [2.213, 4.336, 12.54], [6.092, 4.233, 8.464], [2.019, 9.706, 12.286], [2.488, 2.455, 6.985], [8.942, 10.105, 8.345], [6.124, 3.7, 6.921], [1.508, 7.546, 6.206], [8.492, 1.073, 5.434], [7.209, 5.509, 10.544], [8.792, 0.275, 9.803], [9.598, 6.416, 10.415], [3.309, 4.565, 8.451], [6.03, 0.002, 5.333], [0.724, 1.404, 5.356], [5.804, 0.911, 10.82], [3.556, 2.758, 22.976], [5.306, 3.875, 23.257], [0.06, 5.285, 22.775], [5.3, 5.246, 24.726], [5.165, 6.57, 21.114], [6.897, 0.387, 20.684], [8.806, 2.647, 18.75], [7.059, 1.292, 24.367], [7.057, 0.035, 22.785], [10.358, 1.316, 18.988], [1.805, 10.496, 24.739], [6.544, 9.594, 16.82], [7.054, 8.009, 22.968], [8.944, 9.439, 20.898], [1.776, 9.452, 21.169], [5.439, 9.3, 21.249], [5.346, 8.048, 19.699], [3.592, 0.207, 20.647], [10.47, 5.147, 20.547], [1.616, 2.261, 18.881], [3.545, 5.286, 22.776], [6.819, 5.42, 20.706], [8.81, 3.874, 23.26], [8.803, 5.248, 24.727], [1.862, 1.489, 20.7], [0.175, 9.27, 18.829], [8.812, 10.496, 24.737], [5.307, 10.497, 24.74], [5.304, 9.127, 23.267], [3.689, 5.196, 20.647], [3.553, 0.034, 22.783], [6.406, 8.169, 15.086], [0.059, 2.759, 22.978], [3.55, 6.537, 24.361], [1.807, 3.876, 23.264], [0.204, 0.04, 20.651], [0.058, 0.036, 22.779], [0.053, 8.01, 22.971], [5.31, 2.439, 24.787], [1.799, 7.689, 24.79], [8.636, 4.381, 20.924], [5.26, 1.278, 21.061], [8.399, 1.666, 20.443], [3.558, 1.289, 24.367], [5.301, 4.062, 21.05], [2.274, 2.915, 16.957], [3.401, 5.198, 16.739], [1.809, 2.438, 24.794], [5.304, 7.686, 24.789], [3.941, 1.675, 19.002], [5.313, 8.081, 17.526], [7.052, 6.539, 24.356], [1.96, 8.323, 17.399], [7.049, 5.285, 22.771], [3.542, 7.194, 17.337], [8.805, 9.127, 23.263], [0.059, 1.288, 24.367], [0.064, 3.773, 19.044], [6.114, 5.551, 18.591], [8.76, 8.235, 19.074], [7.061, 2.76, 22.973], [8.8, 7.689, 24.788], [9.246, 8.074, 14.865], [1.816, 4.505, 21.131], [1.802, 9.127, 23.264], [3.552, 8.01, 22.977], [6.839, 9.562, 18.999], [7.99, 6.906, 17.554], [1.803, 5.247, 24.738], [8.808, 2.439, 24.794], [8.495, 9.415, 17.181], [0.053, 6.541, 24.361], [8.487, 1.587, 15.435], [3.365, 3.862, 17.411], [4.783, 3.138, 17.228], [7.975, 4.372, 17.517], [9.482, 0.639, 14.745], [5.13, 1.778, 18.053], [7.16, 0.825, 15.552], [3.083, 4.031, 18.931], [6.512, 1.98, 18.667], [8.948, 1.948, 16.861], [7.396, 7.252, 20.173], [10.063, 6.8, 19.689], [0.662, 10.081, 16.405], [7.156, 5.643, 17.446], [3.821, 3.894, 12.915], [5.135, 0.569, 17.127], [9.829, 3.958, 13.835], [2.07, 0.268, 18.261], [9.588, 9.575, 15.692], [5.616, 6.878, 15.014], [1.229, 9.632, 17.732], [6.327, 5.776, 15.995], [4.166, 7.122, 15.368], [3.581, 6.637, 19.22], [3.886, 9.307, 19.324], [8.51, 2.894, 14.579]]}, "structure_after_r2SCAN": {"cell_angstrom": [10.5, 10.5, 30.0], "elements": "O Si O O O Si Si Si Si O O Si O O O O Si O O O O O O Si O Si O O O O O Si O O O O Si O O Si O O Si O Si Si O O O Si Si Si Si O Si Si O Si O O O Si Si O O O O O O O O O O Hf O O O Hf Hf Hf O O O Hf O O O O Hf Hf Hf Hf O Hf Hf O O O O O Hf Hf O O O Hf Hf Hf O O O O O O O Hf O O O O O O O Hf O O Hf Hf Hf O O Hf O O O O Hf O O O O O O Hf P P O O O P O O O O O O O P O O Ga O Ga P P O O O O O", "tags": "10011101111111000001100011010111011110101011100001010001110100000111000122221112212121111111212211222121222122221112111221121212211122112211221211111111111111111111111111", "positions_angstrom": [[4.652, 9.42, 11.971], [4.524, 10.298, 5.869], [1.972, 4.996, 6.415], [3.233, 10.346, 9.957], [4.264, 5.641, 10.853], [4.936, 2.114, 11.464], [3.104, 3.962, 6.986], [9.44, 7.181, 13.799], [5.88, 9.822, 10.964], [0.804, 8.36, 10.458], [8.301, 6.916, 12.625], [0.642, 8.931, 11.969], [3.658, 1.334, 12.143], [7.382, 3.095, 10.385], [4.598, 0.019, 7.507], [3.506, 0.895, 5.206], [0.924, 6.164, 6.88], [7.426, 4.479, 6.262], [9.435, 8.549, 8.579], [9.757, 5.764, 14.5], [7.36, 9.59, 11.565], [1.912, 10.171, 6.811], [0.801, 6.593, 8.45], [9.848, 1.529, 6.214], [0.257, 7.822, 13.077], [8.424, 5.951, 11.363], [3.828, 8.836, 5.645], [8.471, 1.592, 11.998], [4.62, 3.964, 6.318], [2.06, 4.168, 10.819], [4.392, 3.075, 10.303], [10.393, 7.504, 9.433], [3.237, 8.404, 8.164], [6.025, 2.835, 12.456], [5.053, 6.655, 13.302], [0.792, 3.754, 13.158], [3.326, 10.326, 11.606], [7.57, 10.186, 7.462], [8.628, 4.405, 12.077], [2.565, 8.672, 6.689], [9.927, 9.99, 12.013], [9.697, 3.078, 6.62], [7.605, 2.95, 12.001], [2.314, 6.13, 12.555], [3.924, 5.776, 12.454], [2.15, 1.126, 6.089], [9.974, 0.565, 7.527], [9.91, 5.659, 6.496], [6.497, 2.114, 6.85], [3.499, 4.391, 10.05], [7.138, 0.727, 6.279], [8.618, 0.133, 11.357], [8.919, 4.444, 6.968], [8.658, 4.427, 8.587], [4.135, 9.626, 8.792], [7.307, 4.374, 9.462], [5.506, 9.114, 9.542], [2.009, 4.472, 12.437], [6.092, 4.233, 8.464], [2.023, 9.705, 12.307], [2.488, 2.455, 6.985], [8.942, 10.105, 8.345], [6.124, 3.7, 6.921], [1.508, 7.546, 6.206], [8.492, 1.073, 5.434], [7.153, 5.697, 10.413], [8.773, 0.302, 9.769], [9.599, 6.462, 10.4], [3.309, 4.565, 8.451], [6.03, 0.002, 5.333], [0.724, 1.404, 5.356], [5.774, 0.924, 10.722], [2.574, 3.471, 22.587], [4.325, 4.588, 22.868], [-0.922, 5.998, 22.386], [4.318, 5.958, 24.337], [4.174, 7.255, 20.698], [5.933, 1.062, 20.294], [7.884, 3.174, 18.279], [6.077, 2.005, 23.978], [6.075, 0.748, 22.396], [9.425, 1.864, 18.517], [0.824, 11.208, 24.35], [5.632, 10.226, 16.483], [6.072, 8.722, 22.579], [7.985, 10.087, 20.506], [0.807, 10.16, 20.795], [4.497, 9.998, 20.858], [4.361, 8.739, 19.298], [2.638, 0.91, 20.268], [9.503, 5.732, 20.17], [0.655, 2.868, 18.424], [2.563, 5.998, 22.387], [5.858, 6.096, 20.335], [7.828, 4.586, 22.871], [7.821, 5.961, 24.338], [0.897, 2.173, 20.257], [-0.685, 9.839, 18.479], [7.83, 11.209, 24.348], [4.325, 11.209, 24.351], [4.322, 9.839, 22.878], [2.725, 5.869, 20.218], [2.572, 0.747, 22.394], [5.805, 8.7, 14.816], [-0.923, 3.471, 22.589], [2.568, 7.25, 23.972], [0.825, 4.589, 22.875], [-0.773, 0.709, 20.254], [-0.924, 0.749, 22.39], [-0.929, 8.723, 22.582], [4.328, 3.151, 24.398], [0.817, 8.402, 24.402], [7.66, 5.06, 20.602], [4.319, 1.984, 20.655], [7.503, 2.294, 20.029], [2.576, 2.002, 23.978], [4.31, 4.759, 20.663], [1.321, 3.527, 16.504], [2.479, 5.786, 16.242], [0.828, 3.151, 24.405], [4.323, 8.399, 24.4], [3.019, 2.311, 18.578], [4.402, 8.713, 17.131], [6.07, 7.252, 23.967], [1.128, 8.931, 17.02], [6.068, 5.997, 22.382], [2.677, 7.767, 16.809], [7.823, 9.839, 22.874], [-0.923, 2.0, 23.978], [-0.919, 4.336, 18.67], [5.332, 5.991, 18.24], [7.857, 8.819, 18.742], [6.079, 3.472, 22.584], [7.818, 8.401, 24.399], [8.837, 8.14, 14.893], [0.864, 5.17, 20.729], [0.821, 9.839, 22.875], [2.57, 8.722, 22.588], [5.869, 10.253, 18.594], [7.222, 7.364, 17.288], [0.822, 5.959, 24.348], [7.826, 3.152, 24.405], [7.574, 9.89, 16.853], [-0.929, 7.253, 23.972], [7.69, 1.909, 15.021], [2.416, 4.472, 16.96], [3.833, 3.746, 16.779], [7.167, 4.841, 17.078], [8.446, 0.744, 14.381], [4.189, 2.397, 17.606], [6.257, 1.427, 15.197], [2.122, 4.67, 18.474], [5.589, 2.584, 18.199], [8.21, 2.443, 16.35], [6.404, 7.925, 19.772], [9.153, 7.415, 19.376], [-0.283, 10.61, 16.053], [6.377, 6.13, 17.118], [3.593, 4.221, 12.974], [4.176, 1.182, 16.69], [9.635, 4.182, 13.717], [1.158, 0.897, 17.833], [8.731, 9.791, 15.424], [5.0, 7.426, 14.691], [0.347, 10.214, 17.366], [5.566, 6.305, 15.708], [3.526, 7.679, 14.907], [2.758, 7.23, 18.681], [2.889, 9.965, 18.991], [8.03, 3.108, 13.989]]}, "run_times": ["melt and quench of 2 cells with the learned potential PET-MAD, 64 runs (170 atoms): 2,056 to 5,456 s each on 4 vCPUs (AMD EPYC, Intel Xeon).", "r²SCAN relaxation, 127 runs (170 atoms): 117 to 1,226 s each on 16 vCPUs (AMD EPYC, Intel Xeon).", "HSE06 single point, 4 runs (170 atoms): 515 to 1,251 s each on 16 vCPUs (AMD EPYC, Intel Xeon)."]}